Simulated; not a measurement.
{"formula": "Na2GaPaS5", "space_group": "Cmc2_1", "property": "electric field gradients and quadrupole couplings", "method": {"name": "r²SCAN+rVV10", "program": "dft", "known_error": "In our tests on 74 crystals, 83 quadrupole couplings of various elements lay typically 10% from the measured ones, and within 25% four times in five, though small ones can be far off."}, "notes": ["The gradients are for atoms at rest. Vzz is the tensor's principal value of largest size. A coupling is the size of eQVzz/h, for the isotope's tabulated quadrupole moment Q (Stone, IAEA, INDC(NDS)-0833, 2021). A site's number counts its element's sites in the structure's order. The gradients are calculated with harder PAW data than usual, which can change the gradients at elements other than Pa by about a tenth.", "Spin–orbit coupling is left out, which can move the gradients at and beside Pa. In our tests it moved some heavy elements' by next to nothing, and Bi's in Bi₂Se₃ by over half.", "The remaining notes are on the crystal's structure and ground state.", "Few compounds of Pa have been made, so a missing competing phase is likelier than usual.", "The gap in r²SCAN+rVV10 is typically 20 to 30% too narrow, by our tests.", "With spin–orbit coupling a gap in r²SCAN+rVV10 is usually too narrow, so it needn't be nearer the real one than the gap without."], "values": {"sites": {"Na1": {"Vzz_1e21_V_per_m2": 1.32, "asymmetry": 0.12, "isotope": "23Na", "quadrupole_coupling_size_MHz": 3.32, "highest_NQR_line_MHz": 1.66}, "Na2": {"Vzz_1e21_V_per_m2": 1.03, "asymmetry": 0.15, "isotope": "23Na", "quadrupole_coupling_size_MHz": 2.59, "highest_NQR_line_MHz": 1.3}, "Ga": {"Vzz_1e21_V_per_m2": -9.58, "asymmetry": 0.32, "isotope": "69Ga", "quadrupole_coupling_size_MHz": 39.6, "highest_NQR_line_MHz": 20.2}, "Pa": {"Vzz_1e21_V_per_m2": 16.9, "asymmetry": 0.64, "Vzz_axis": "at 74° to its shortest bond (to S)"}, "S1": {"Vzz_1e21_V_per_m2": 9.04, "asymmetry": 0.58, "isotope": "33S", "quadrupole_coupling_size_MHz": 15.2, "highest_NQR_line_MHz": 7.99}, "S2": {"Vzz_1e21_V_per_m2": -1.57, "asymmetry": 0.5, "isotope": "33S", "quadrupole_coupling_size_MHz": 2.64, "highest_NQR_line_MHz": 1.37}, "S3": {"Vzz_1e21_V_per_m2": 5.51, "asymmetry": 0.1, "isotope": "33S", "quadrupole_coupling_size_MHz": 9.24, "highest_NQR_line_MHz": 4.63}, "S4": {"Vzz_1e21_V_per_m2": -3.74, "asymmetry": 0.36, "isotope": "33S", "quadrupole_coupling_size_MHz": 6.28, "highest_NQR_line_MHz": 3.21}, "S5": {"Vzz_1e21_V_per_m2": 14.5, "asymmetry": 0.12, "isotope": "33S", "quadrupole_coupling_size_MHz": 24.3, "highest_NQR_line_MHz": 12.2}}}, "structure": {"cell": {"a": 3.931, "b": 17.087, "c": 12.671}, "sites": [["Na", "4a", 0, 0.0845, 0], ["Na", "4a", 0, 0.1087, 0.3234], ["Ga", "4a", 0, 0.4339, 0.2404], ["Pa", "4a", 0, 0.2203, 0.623], ["S", "4a", 0, 0.0582, 0.6335], ["S", "4a", 0, 0.2883, 0.9865], ["S", "4a", 0, 0.2971, 0.2688], ["S", "4a", 0, 0.3636, 0.6509], ["S", "4a", 0, 0.4982, 0.3866]], "relaxed_in": "r²SCAN+rVV10", "starting_structure": "a calculated one from the Alexandria database"}, "ground_state": {"method": "r²SCAN+rVV10", "program": "dft", "energy_above_hull_meV_per_atom": 81, "magnetic_order": "none"}, "run_times": {"this_property": ["r²SCAN+rVV10 single point with electric field gradients (18 atoms, 120 k-points, 800 eV cutoff): 62 s on 16 vCPUs (Intel Xeon)."]}}